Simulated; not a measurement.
{"formula": "MgZrPd2Al2", "space_group": "P-3m1", "property": "relaxed structure and formation energy", "method": {"name": "r²SCAN", "program": "dft", "known_error": "On alloys and other crystals with few anions or none in our tests, it missed measured formation enthalpies by 0.05 eV per atom and volumes by 1.5% on average. Its competing phases and elements may have used any of our builds. Put on one zero, their energies agreed within 0.13 meV per atom in nine of ten, but about one magnetic run in fifty ended in another state."}, "notes": ["A learned potential took the relaxation's first steps, and DFT finished it. No distortion of lower symmetry was looked for, except any that an order of spins or orbitals brings, so the crystal may be unstable against one.", "The hull is built from a list of measured and predicted phases of these elements, in the same method. Most of those were relaxed by a learned potential and then loosely by DFT, which in a few left the potential's cell as it was.", "In our tests the cohesive energies of 22 transition metals missed by 0.4 eV per atom on average, and a compound carries its elements' errors in proportion.", "The states at the Fermi level are averaged over about 0.1 eV.", "Our list of phases has no other structure of this formula, so none was compared."], "values": {"formation_energy_eV_per_atom": -0.669, "energy_above_hull_meV_per_atom": 109, "cohesive_energy_eV_per_atom": 4.47, "band_gap_eV": 0.0, "states_at_fermi_level_per_eV_per_atom": 0.55, "unenhanced_sommerfeld_coefficient_mJ_per_K2_per_mol_of_atoms": 1.31, "density_g_per_cm3": 6.27, "volume_Å3_per_atom": 16.88, "magnetic_order": "none", "dimensions_of_bonding": 3, "is_polar": false, "nearest_neighbours_Å": {"Pd–Al": 2.54, "Mg–Al": 2.9, "Zr–Pd": 2.98}, "neighbours": {"Mg": "6 Al at 2.90 Å, 6 Pd at 2.93 Å and 2 Zr at 3.02 Å", "Zr": "6 Pd at 2.98 Å, 2 Mg at 3.02 Å and 6 Al at 3.02 Å", "Pd": "5 Al (3 at 2.54, 1 at 2.85 and 1 at 3.18 Å), 3 Mg at 2.93 Å and 3 Zr at 2.98 Å", "Al": "5 Pd (3 at 2.54, 1 at 2.85 and 1 at 3.18 Å), 3 Mg at 2.90 Å and 3 Zr at 3.02 Å"}, "shortest_distances_of_other_pairs_Å": {"Al–Al": 3.77, "Pd–Pd": 3.88}, "lowest_mixture_of_other_formulas": [{"formula": "Zr2PdAl3", "space_group": "P6_3/mmc", "share_of_atoms": 0.5, "formation_energy_eV_per_atom": -0.757, "structure_is_by_analogy": true}, {"formula": "MgPd2Al", "space_group": "P4/mmm", "share_of_atoms": 0.25, "formation_energy_eV_per_atom": -0.838, "structure_is_from": "Alexandria"}, {"formula": "Mg5Pd6Al", "space_group": "Immm", "share_of_atoms": 0.25, "formation_energy_eV_per_atom": -0.761, "structure_is_from": "Alexandria"}], "energy_above_that_mixture_meV_per_atom": 109}, "structure": {"cell": {"a": 4.402, "c": 6.035}, "sites": [["Mg", "1a", 0, 0, 0], ["Zr", "1b", 0, 0, 0.5], ["Pd", "2d", "1/3", "2/3", 0.2425], ["Al", "2d", "1/3", "2/3", 0.7698]], "relaxed_in": "r²SCAN", "before_relaxation": {"source": "a calculated one from the Alexandria database", "space_group": "P-3m1", "cell": {"a": 4.423, "c": 6.088}, "sites": [["Mg", "1a", 0, 0, 0], ["Zr", "1b", 0, 0, 0.5], ["Pd", "2d", "1/3", "2/3", 0.2412], ["Al", "2d", "1/3", "2/3", 0.7641]]}}, "notes_on_the_results": {"notes": ["The formation energy is relative to hcp Mg, ω-Zr (lower in r²SCAN than its usual form), fcc Pd (ferromagnetic in r²SCAN, unlike the real metal; the moments lower that metal by about 10 meV per Pd atom) and fcc Al.", "No lower state came from starting with parallel or opposed spins."]}, "run_times": {"relaxation_and_ground_state": ["The learned potential PET-MAD, first guess at the structure, which DFT may not use (6 atoms): 10 s on 4 vCPUs (AMD EPYC).", "r²SCAN single point, 7 runs: from 6 s (6 atoms, 384 k-points, light settings) to 19 s (12 atoms, 192 k-points, spin-polarised, light settings) on 4 vCPUs, summing to 82 s.", "r²SCAN single point, 2 runs (12 atoms, 192 k-points, spin-polarised, light settings): 6 to 17 s each on 16 vCPUs.", "r²SCAN relaxation (6 atoms, 450 k-points, 4 steps): 8 s on 4 vCPUs (AMD EPYC).", "r²SCAN relaxation (6 atoms, 972 k-points, 4 steps): 11 s on 16 vCPUs (Intel Xeon).", "r²SCAN single point with band energies (6 atoms, 525 k-points, bands at 231 k-points): 19 s on 4 vCPUs (Intel Xeon).", "Together these used 17 vCPU-minutes."]}}